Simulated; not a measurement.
{"formula": "BeCdSi2P4", "space_group": "I-4", "property": "point defect", "of": {"defect": "Al on Be's site"}, "method": {"name": "r²SCAN supercell at one k-point, searched from several starting structures in PBEsol, corrected for its size, and set against HSE06's band edges", "program": "VASP 6.6.1, with our DFT code for the band edges and the permittivity, and pydefect 0.10.1 for the correction"}, "notes": ["Charges from +1 to −1 were calculated, in a supercell of 48 atoms whose images lie 10.0 Å apart. There, at one mean-value k-point, away from Γ, VASP relaxed nine defect structures with PBEsol, and then, with r²SCAN, the best at each charge that the defect held. A relaxation stops, often at its first step in the second functional, once it is predicted to gain under 4 meV more in the first or 8 meV in the second, and that gain is counted. One that runs out of steps may have up to 50 meV left. The size correction (after Kumagai and Oba) uses a static permittivity of 11.1 to 11.3 by axis.", "Only the nearest neighbours are listed, so longer bonds may be left out.", "The remaining notes are on the crystal's structure and ground state.", "The gap in r²SCAN is typically 20 to 30% too narrow, by our tests."], "caution": "Some of these results are doubtful; see the notes after them.", "values": {"host_band_gap_eV": 2.06, "stable_charges": [1, 0], "transition_levels": [{"charges": "+1/0", "above_valence_band_eV": 2.02, "below_conduction_band_eV": 0.04, "kind": "shallow donor"}], "formation_energy_with_fermi_level_at_valence_band_top_eV": {"+1": -1.19, "0": 0.83}, "formation_energy_with_fermi_level_in_mid_gap_eV": -0.16, "growth_for_these_energies": {"favours_the_defect": "most", "chemical_potentials_from_elements_at_0_K_eV": {"Al": -1.13, "Be": -1.09}, "in_equilibrium_with": ["the phases into which the crystal would decompose, in its place", "solid BeSiP₂ from the Materials Project", "solid AlP from the Materials Project", "solid SiP from the Materials Project"]}}, "structure": {"cell": {"a": 5.376, "c": 10.466}, "sites": [["Be", "2a", 0, 0, 0], ["Cd", "2c", 0, 0.5, 0.25], ["Si", "2b", 0, 0, 0.5], ["Si", "2d", 0, 0.5, 0.75], ["P", "8g", 0.2257, 0.2668, 0.8856]], "relaxed_in": "r²SCAN", "starting_structure": "a calculated one from the Open Quantum Materials Database"}, "ground_state": {"method": "r²SCAN", "program": "our DFT code", "energy_above_hull_meV_per_atom": 48, "magnetic_order": "none"}, "notes_on_the_results": {"notes": ["Aligned by the mean electrostatic potential, HSE06's valence-band top lies 0.32 eV below r²SCAN's, and its conduction-band bottom 0.10 eV above r²SCAN's, whose gap is 1.64 eV with the supercell's settings. Unless it is said below, a deep level stays put while those edges move, so its depth changes by that edge's shift.", "The level (+1/0) is shallow: no deeper state of its electron was found by a search that began in PBEsol, and a hydrogen-like model with a calculated band mass of 0.36 free-electron masses binds it by roughly 0.039 eV.", "At a charge of +1, it has 4 P at 2.36 Å, where Be had 4 P at 2.23 Å.", "These energies put the crystal 48 meV per atom above its competing phases of other formulas, so it is taken as level with them, which narrows the chemical potentials' range or fixes them.", "At a charge of −1 the extra electrons spread widely from each of the search's usual starting structures that settled in PBEsol, whose conduction band lies too low. So three distorted starting structures were relaxed again at a k-point where that band lies 0.12 eV higher. None gave a settled structure with those electrons localised in the gap. A DX centre isn't ruled out.", "With the Fermi level less than 1.19 eV above the valence-band top its energy is below zero, so it would form until it had pushed the Fermi level back."], "on_the_method": {"known_error": "Twenty donors' levels were 0.15 eV from measured ones on average, but the seven deeper than 0.1 eV were 0.4 off and the worst 1.4; formation energies were 0.5 eV off for Schottky and Frenkel pairs, nearly all in halides, and a like calculation of neutral oxygen vacancies was 0.8 eV off."}}, "run_times": {"this_property": ["Our DFT code, r²SCAN single point (8 atoms, 75 k-points): 6 s on 4 vCPUs (Intel Xeon Platinum 8488C).", "Our DFT code, HSE06 single point with band energies (8 atoms, 75 k-points, bands at 3 k-points): 46 s on 16 vCPUs (AMD EPYC).", "Our DFT code, r²SCAN single point with band energies (8 atoms, 128 k-points, bands at 4 k-points): 6 s on 4 vCPUs (AMD EPYC).", "Our DFT code, r²SCAN DFPT Γ-point phonons, permittivity and Born charges with their ground state (8 atoms, 5×5×5 k-mesh, further k-points of its own for the field's response): 25 s on 16 vCPUs (AMD EPYC).", "pydefect, finite-size charge corrections, 8 runs: 2 to 3 s each on 4 vCPUs (AMD EPYC), summing to 23 s.", "Its runs, timed or not, include those on the perfect crystal, and any on an element, but not those behind its hull of competing phases."]}}